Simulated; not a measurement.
{"formula": "AcCuIO6", "space_group": "C2", "property": "band gap", "method": {"name": "HSE06, without phonons or spin–orbit coupling, but for the values that name the coupling", "program": "dft", "known_error": "In our tests on nine magnetic oxides of copper, HSE06's gap was always wider than the measured one, by 1.4 eV on average."}, "notes": ["Excitations within a partly filled d shell can absorb light far below this gap.", "That is with the moments along c, and is only an estimate, since a magnet's band edges may be other states in the two methods.", "Coordinates of k are in the reciprocal axes of the conventional cell.", "The remaining notes are on the crystal's structure and ground state.", "r²SCAN can choose the wrong magnetic order, or give one to a crystal that really has none."], "caution": "The crystal's structure or ground state is in some doubt; see the notes after the results.", "structure": {"cell": {"a": 5.191, "b": 9.274, "c": 5.312, "beta": 91.21}, "sites": [["Cu", "2a", 0, 0, 0], ["Ac", "2b", 0, 0.6649, 0.5], ["I", "2a", 0, 0.3379, 0], ["O", "4c", 0.1374, 0.1924, 0.8006], ["O", "4c", 0.1788, 0.4808, 0.8109], ["O", "4c", 0.2163, 0.8546, 0.7771]], "relaxed_in": "r²SCAN", "starting_structure": "a calculated one from the Alexandria database"}, "values": {"band_gap_eV": 3.5, "gap_type": "direct", "valence_top_at": "Γ", "conduction_bottom_at": "Γ", "least_direct_gap_eV": 3.5, "band_gap_with_spin_orbit_eV": 3.5, "sizes_of_the_largest_moments_within_atomic_spheres_μB": {"Cu": 0.77}}, "ground_state": {"method": "r²SCAN", "program": "dft", "energy_above_hull_meV_per_atom": 0, "band_gap_eV": 0.93, "band_gap_with_spin_orbit_eV": 0.92, "magnetic_order": "ferromagnetic", "kind_of_order_is_decided_in_this_method": false}, "notes_on_the_results": {"notes": ["Both edges belong to the minority spin.", "The valence bands are as high at the zone-boundary point k = (0, 0, 0.5), to within 0.01 eV.", "Spin–orbit coupling doesn't change the gap in r²SCAN on this structure, and so is taken not to change HSE06's.", "The remaining notes are on the crystal's structure and ground state.", "The crystal's relaxation began in space group P312 with 9 atoms in the primitive cell, and didn't keep that symmetry.", "The magnetic order is undecided, since the lowest states are too close to rank with confidence."]}, "run_times": {"this_property": ["HSE06 single point with band energies (9 atoms, 4×4×4 k-mesh, bands at 4 k-points, spin-polarised): 42 s on 16 vCPUs (AMD EPYC)."]}}